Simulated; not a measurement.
{"formula": "Ca2SiO4", "space_group": "Pnma", "property": "spin–orbit splittings at the band edges", "method": {"name": "r²SCAN with spin–orbit coupling", "program": "dft", "known_error": "In our tests on 11 semiconductors with no atom heavier than tellurium, r²SCAN's split-off energies were typically 5% under the measured ones (in Carrier and Wei, arXiv:cond-mat/0403409), while its gaps are usually too narrow, and its spin splittings have had only one test against measurement (Sakano et al., arXiv:1205.3005)."}, "notes": ["The bands, and so the gap, were made self-consistent with spin–orbit coupling, with no atom moved.", "The crystal has an inversion, which with time reversal keeps every level twofold, so no band's spins are split.", "The remaining notes are on the crystal's structure and ground state.", "The gap in r²SCAN is typically 20 to 30% too narrow, by our tests."], "caution": "The crystal's structure or ground state is in some doubt; see the notes after the results.", "structure": {"cell": {"a": 9.697, "b": 7.016, "c": 5.345}, "sites": [["Ca", "4a", 0, 0, 0], ["Ca", "4c", 0.1509, 0.25, 0.4906], ["Si", "4c", 0.3211, 0.25, 0.9918], ["O", "4c", 0.1527, 0.25, 0.9493], ["O", "4c", 0.3653, 0.25, 0.2894], ["O", "8d", 0.1181, 0.561, 0.3562]], "relaxed_in": "r²SCAN", "starting_structure": "a calculated one from the Materials Project"}, "values": {"r²SCAN_gap_without_the_coupling_eV": 5.21, "r²SCAN_gap_with_the_coupling_eV": 5.21, "valence_top_at": "Γ", "conduction_bottom_at": "Γ", "valence_spin_splitting_meV": 0, "valence_spin_splitting_coefficient_α_eV_Å": 0, "conduction_spin_splitting_meV": 0, "conduction_spin_splitting_coefficient_α_eV_Å": 0}, "ground_state": {"method": "r²SCAN", "program": "dft", "energy_above_hull_meV_per_atom": 40, "magnetic_order": "none"}, "notes_on_the_results": {"notes": ["Without the coupling, neither edge is a threefold level that lies clear of the other bands, so no split-off energy is given.", "The remaining notes are on the crystal's structure and ground state.", "The crystal's relaxation began in space group P2_1/c with 28 atoms in the primitive cell, and ended within 0.03 Å of the higher symmetry of space group Pnma.", "The crystal lies 40 meV per atom above another structure of this formula, a measured one (COD 9014595) in space group Pnma too but with its atoms arranged differently."]}, "run_times": {"this_property": ["r²SCAN+SOC single point with band energies (28 atoms, 32 k-points, with a search for the band edges over many further k-points): 22 s on 16 vCPUs (AMD EPYC)."]}}